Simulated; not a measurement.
{"formula": "K3TmBi2S6", "space_group": "C2/m", "property": "band gap", "method": {"name": "HSE06, without phonons or spin–orbit coupling, but for the values that name the coupling", "program": "Our DFT code (and our DFT code for the ground state's spin–orbit coupling)", "known_error": "In our tests on 56 compounds of Tl, Pb or Bi, HSE06 without spin–orbit coupling missed the measured gap by 0.5 eV on average, and was usually too wide."}, "notes": ["Real 4f levels can lie within the gap, and absorb light below it.", "In our tests on 16 gaps under 4 eV, HSE06 with the coupling was 0.2 eV narrower than measured on average, and it can be 1 eV narrower in an ionic crystal.", "Coordinates of k are in the reciprocal axes of the conventional cell.", "The remaining notes are on the crystal's structure and ground state.", "Tm is calculated as trivalent, with its 4f electrons held in the core, so their moment and levels are left out. Its PAW file is pslibrary's, regenerated with an added f projector that was set by agreement with VASP.", "Tm's empty 4f level may really lie below the conduction band, and narrow the gap."], "values": {"band_gap_eV": 2.79, "gap_type": "indirect, but nearly direct", "valence_top_at": "zone-boundary point k = (0.5, 0.5, −0.5)", "conduction_bottom_at": "zone-boundary point k = (0, 0, 0.5)", "least_direct_gap_eV": 2.81, "least_direct_gap_at": "zone-boundary point k = (0, 0, 0.5)", "band_gap_with_spin_orbit_eV": 2.19, "least_direct_gap_with_spin_orbit_eV": 2.21}, "structure": {"cell": {"a": 7.048, "b": 12.204, "c": 7.647, "beta": 107.9}, "sites": [["K", "2a", 0, 0, 0], ["K", "4g", 0, 0.3296, 0], ["Tm", "2d", 0, 0.5, 0.5], ["Bi", "4h", 0, 0.1662, 0.5], ["S", "4i", 0.2482, 0, 0.7095], ["S", "8j", 0.2303, 0.3391, 0.7084]], "relaxed_in": "r²SCAN+rVV10", "starting_structure": "a calculated one from the Alexandria database"}, "ground_state": {"method": "r²SCAN+rVV10", "program": "Our DFT code, and our DFT code for spin–orbit coupling", "energy_above_hull_meV_per_atom": 0, "band_gap_eV": 2.43, "band_gap_with_spin_orbit_eV": 1.83, "magnetic_order_without_4f_moments": "none"}, "notes_on_the_results": {"notes": ["The gap with spin–orbit coupling is HSE06's, less the 0.60 eV that the coupling takes from the gap in r²SCAN+rVV10 on this structure. That is only an estimate. The least direct gap with it is estimated in the same way. HSE06 itself wasn't run with the coupling, which the build that ran it can't add with 4f electrons in the core.", "The remaining notes are on the crystal's structure and ground state.", "The earlier builds can't add it with PAW files that hold 4f electrons in the core. The two runs' gaps are 1.83 eV with the coupling and 2.43 eV without it, and the gap that is given adds that change to the ground state's own."]}, "run_times": {"this_property": ["Our DFT code, HSE06 single point with band energies (12 atoms, 36 k-points, bands at 4 k-points): 2.5 min on 16 vCPUs (Intel Xeon)."]}}